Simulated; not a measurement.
{"formula": "B2AsP", "space_group": "P-4m2", "property": "point defect", "of": {"defect": "C on P's site"}, "method": {"name": "HSE06 supercell at one k-point, with the atoms held where r²SCAN left them after a search in PBEsol, and corrected for its size", "program": "VASP 6.6.1, with our DFT code for the band gap and the permittivities, and pydefect 0.10.1 for the correction"}, "notes": ["Charges from +1 to −1 were calculated, in a supercell of 68 atoms whose images lie 9.9 Å apart. There, at one mean-value k-point, away from Γ, VASP relaxed eight defect structures with PBEsol, and then, with r²SCAN, the best at each charge that the defect held. A relaxation stops, often at its first step in the second functional, once it is predicted to gain under 4 meV more in the first or 8 meV in the second, and that gain is counted. One that runs out of steps may have up to 50 meV left. The size correction (after Kumagai and Oba) uses a static permittivity of 9.1 to 9.2 by axis.", "Only the nearest neighbours are listed, so longer bonds may be left out.", "A shallow level's depth isn't the hybrid's own, since the model takes its mass and permittivity from the study in r²SCAN.", "The remaining notes are on the crystal's structure and ground state.", "The gap in r²SCAN is typically 20 to 30% too narrow, by our tests."], "caution": "Some of these results are doubtful; see the notes after them.", "structure": {"cell": {"a": 3.293, "c": 4.661}, "sites": [["B", "2g", 0, 0.5, 0.2624], ["As", "1a", 0, 0, 0], ["P", "1c", 0.5, 0.5, 0.5]], "relaxed_in": "r²SCAN", "starting_structure": "a calculated one from the Alexandria database"}, "values": {"host_band_gap_eV": 1.8, "stable_charges": [0, -1], "transition_levels": [{"charges": "0/-1", "above_valence_band_eV": 0.06, "below_conduction_band_eV": 1.75, "kind": "shallow acceptor"}]}, "ground_state": {"method": "r²SCAN", "program": "our DFT code", "energy_above_hull_meV_per_atom": 29, "magnetic_order": "none"}, "notes_on_the_results": {"notes": ["VASP then ran HSE06 on two of the defect's structures and on the perfect cell, with the atoms held. Those are the states that were stable in r²SCAN or might become so, and the hybrid hasn't tested any other charge. The valence-band top is the perfect cell's highest level, moved by r²SCAN's step from its k-point to the true top, and the gap of 1.8 eV is HSE06's by our DFT code.", "As the Fermi level rises through the gap, the defect's charge goes from 0 to −1. (0/−1) is shallow: no deeper state of its hole was found, and a hydrogen-like model with a calculated band mass of 0.35 free-electron masses binds it by roughly 0.057 eV. No positive state was found to be stable in the gap.", "Counting from the valence-band top, the study from r²SCAN's energies, in the same gap, has (0/−1) shallow, about 0.057 eV from the valence-band top by a hydrogen-like model.", "At a charge of −1, it has 4 B at 1.72 Å, where P had 4 B at 1.98 Å.", "In HSE06 some of the charge is in a band at a charge of 0, so that state is left out.", "These further numbers aren't settled. A state at a charge of 0 isn't counted, since some of the charge is in a band. If it is counted, then by HSE06's own states, at 0 and −1, (0/−1) lies 0.09 eV above the valence-band top. The energy of so spread a hole depends on the cell. At its one k-point, the perfect crystal's highest filled level lies 0.43 eV below the valence-band top, and the hole gains up to 0.15 eV by exchange with itself."], "on_the_method": {"known_error": "Only two deep acceptors' levels were checked, which were 0.06 and 0.13 eV deeper than measured."}}, "run_times": {"this_property": ["Our DFT code, r²SCAN single point (4 atoms, 245 k-points): 5 s on 4 vCPUs (Intel Xeon).", "Our DFT code, HSE06 single point with band energies (4 atoms, 256 k-points, bands at 3 k-points): 16 s on 16 vCPUs (Intel Xeon).", "Our DFT code, r²SCAN single point with band energies (4 atoms, 567 k-points, bands at 4 k-points): 7 s on 4 vCPUs (Intel Xeon).", "Our DFT code, r²SCAN DFPT Γ-point phonons, permittivity and Born charges with their ground state (4 atoms, 490 k-points, 1,690-point k-mesh for the density and further k-points of its own for the field's response): 53 s on 4 vCPUs (AMD EPYC).", "pydefect, finite-size charge corrections, 8 runs: 2 to 3 s each on 4 vCPUs (AMD EPYC), summing to 22 s.", "Its runs, timed or not, include those on the perfect crystal, and the semilocal search for the defect's structures."]}}